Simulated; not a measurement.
{"series": "Responses to fields and strains: HfO2 with 2 X on cation sites and 2 anion vacancies, in a cell of 32 formula units, as a (001) film at +2% strain", "what_changes": "the element X", "about": "These values are gathered from the members' own records, and the series may have further members that aren't given here. A pair of members is compared in the methods that have both. The methods disagree on it if two put it in opposite orders, each by more than any stated margin, and it's otherwise too close to tell if one is within that margin. Signs are counted likewise. A percentage is null where the mean size is within the margin. Agreement between methods doesn't show that they're right.", "quantities": [{"quantity": "the polar phase's static permittivity normal to the film", "methods_and_checks": ["DFT, for one domain at 0 K, from structures that the learned potential PET-MAD proposed. Each functional has its own relaxations. Against measurements, the static permittivity of stress-free cells in r²SCAN+rVV10 had errors of −31 to +145% (8 values) in HfO2 and its alloys and −11 to +27% (6 values) in ZrO2 and its alloys."], "members": [{"member": "Sr", "r²SCAN+rVV10": 24.7, "r²SCAN": 26.3, "PBEsol": 26.0, "LDA": 23.7}, {"member": "Mg", "r²SCAN+rVV10": 23.5, "r²SCAN": 24.5, "PBEsol": 24.6, "LDA": 23.0}, {"member": "Ca", "r²SCAN+rVV10": 24.0, "r²SCAN": 25.4, "PBEsol": 25.2, "LDA": 23.1}, {"member": "Ba", "r²SCAN+rVV10": 25.5, "r²SCAN": 27.5, "PBEsol": 27.1, "LDA": 24.6}], "agreement": {"margin": 0.2, "all methods": {"on_each_member's_sign": {"agree": 4, "disagree": 0}, "on_each_pair's_order": {"agree": 5, "disagree": 0, "too_close_to_tell": 1}}, "r²SCAN against r²SCAN+rVV10": {"on_each_member's_sign": {"agree": 4, "disagree": 0}, "on_each_pair's_order": {"agree": 6, "disagree": 0}, "mean_difference": 1.5, "mean_absolute_difference_as_percent_of_the_mean_size": 6.1, "mean_absolute_difference_in_changes_between_members_as_percent_of_their_mean_size": 47.8}, "PBEsol against r²SCAN+rVV10": {"on_each_member's_sign": {"agree": 4, "disagree": 0}, "on_each_pair's_order": {"agree": 6, "disagree": 0}, "mean_difference": 1.3, "mean_absolute_difference_as_percent_of_the_mean_size": 5.3, "mean_absolute_difference_in_changes_between_members_as_percent_of_their_mean_size": 23.9}, "LDA against r²SCAN+rVV10": {"on_each_member's_sign": {"agree": 4, "disagree": 0}, "on_each_pair's_order": {"agree": 5, "disagree": 0, "too_close_to_tell": 1}, "mean_difference": -0.825, "mean_absolute_difference_as_percent_of_the_mean_size": 3.4, "mean_absolute_difference_in_changes_between_members_as_percent_of_their_mean_size": 22.4}}}, {"quantity": "the polar phase's e33, in C/m²", "methods_and_checks": ["DFT, for one domain at 0 K, from structures that the learned potential PET-MAD proposed. Each functional has its own relaxations. Signs are for an axis along the polarisation, as counted from the fluorite structure. This quantity wasn't checked against measurements in HfO2 or ZrO2."], "members": [{"member": "Sr", "r²SCAN": -2.07, "PBEsol": -1.93, "LDA": -1.93}, {"member": "Mg", "r²SCAN": -1.39, "PBEsol": -1.38, "LDA": -1.43}, {"member": "Ca", "r²SCAN": -1.86, "PBEsol": -1.75, "LDA": -1.76}, {"member": "Ba", "r²SCAN": -2.21, "PBEsol": -2.14, "LDA": -2.1}]}, {"quantity": "the polar phase's d33 with its plane clamped, in pm/V", "methods_and_checks": ["DFT, for one domain at 0 K, from structures that the learned potential PET-MAD proposed. Each functional has its own relaxations. Signs are for an axis along the polarisation, as counted from the fluorite structure. This quantity wasn't checked against measurements in HfO2 or ZrO2."], "members": [{"member": "Sr", "r²SCAN": -6.44, "PBEsol": -6.11, "LDA": -5.85}, {"member": "Mg", "PBEsol": -3.93, "LDA": -3.91}, {"member": "Ca", "r²SCAN": -5.41, "PBEsol": -5.24, "LDA": -5.05}, {"member": "Ba", "r²SCAN": -7.42, "PBEsol": -7.43, "LDA": -6.7}]}, {"quantity": "the monoclinic phase's static permittivity normal to the film, with its long axis (when stress-free) in the film's plane and its twofold axis in the film's plane", "methods_and_checks": ["DFT, for one domain at 0 K, from structures that the learned potential PET-MAD proposed. Each functional has its own relaxations. Against measurements, the static permittivity of stress-free cells in r²SCAN+rVV10 had errors of −31 to +145% (8 values) in HfO2 and its alloys and −11 to +27% (6 values) in ZrO2 and its alloys."], "members": [{"member": "Sr", "r²SCAN+rVV10": 19.3, "r²SCAN": 19.7, "PBEsol": 20.3, "LDA": 19.4}, {"member": "Mg", "r²SCAN+rVV10": 18.1, "r²SCAN": 18.5, "PBEsol": 19.2, "LDA": 18.3}, {"member": "Ca", "r²SCAN+rVV10": 18.8, "r²SCAN": 19.3, "PBEsol": 19.9, "LDA": 18.9}, {"member": "Ba", "note": "In r²SCAN+rVV10 the monoclinic cell lies 25% of the way from the pure phase to the tetragonal phase, so its permittivity can be far from an undistorted one's.", "r²SCAN+rVV10": 21.6, "r²SCAN": 22.4, "PBEsol": 22.3, "LDA": 21.0}], "agreement": {"margin": 0.2, "all methods": {"on_each_member's_sign": {"agree": 4, "disagree": 0}, "on_each_pair's_order": {"agree": 6, "disagree": 0}}, "r²SCAN against r²SCAN+rVV10": {"on_each_member's_sign": {"agree": 4, "disagree": 0}, "on_each_pair's_order": {"agree": 6, "disagree": 0}, "mean_difference": 0.525, "mean_absolute_difference_as_percent_of_the_mean_size": 2.7, "mean_absolute_difference_in_changes_between_members_as_percent_of_their_mean_size": 11.8}, "PBEsol against r²SCAN+rVV10": {"on_each_member's_sign": {"agree": 4, "disagree": 0}, "on_each_pair's_order": {"agree": 6, "disagree": 0}, "mean_difference": 0.975, "mean_absolute_difference_as_percent_of_the_mean_size": 5.0, "mean_absolute_difference_in_changes_between_members_as_percent_of_their_mean_size": 11.8}, "LDA against r²SCAN+rVV10": {"on_each_member's_sign": {"agree": 4, "disagree": 0}, "on_each_pair's_order": {"agree": 6, "disagree": 0}, "mean_difference": -0.05, "mean_absolute_difference_as_percent_of_the_mean_size": 1.3, "mean_absolute_difference_in_changes_between_members_as_percent_of_their_mean_size": 21.8}}}, {"quantity": "the tetragonal phase's static permittivity normal to the film, with its fourfold axis in the film's plane", "methods_and_checks": ["DFT, for one domain at 0 K, from structures that the learned potential PET-MAD proposed. Each functional has its own relaxations. Against measurements, the static permittivity of stress-free cells in r²SCAN+rVV10 had errors of −31 to +145% (8 values) in HfO2 and its alloys and −11 to +27% (6 values) in ZrO2 and its alloys."], "members": [{"member": "Mg", "note": "In every method the tetragonal cell has distorted with the cell's own period, and only 53% of the Hf and Zr that could have eight bonds keep them. That can halve its permittivity. The tetragonal phase's ions don't respond linearly to fields of ±1 MV/cm in r²SCAN+rVV10, so its linear values may hold only for much smaller ones.", "r²SCAN+rVV10": 41.2, "LDA": 35.2}, {"member": "Ca", "note": "In every method the tetragonal cell has distorted with the cell's own period, and only 27 to 31% of the Hf and Zr that could have eight bonds keep them. That can halve its permittivity.", "r²SCAN+rVV10": 37.6, "r²SCAN": 41.2, "PBEsol": 40.4, "LDA": 36.3}, {"member": "Ba", "note": "In every method the tetragonal cell has distorted with the cell's own period, and only 13 to 27% of the Hf and Zr that could have eight bonds keep them. That can halve its permittivity.", "r²SCAN+rVV10": 31.9, "r²SCAN": 33.8, "PBEsol": 34.4, "LDA": 31.3}], "agreement": {"margin": 0.4, "all methods": {"on_each_member's_sign": {"agree": 3, "disagree": 0}, "on_each_pair's_order": {"agree": 2, "disagree": 1}}, "LDA against r²SCAN+rVV10": {"on_each_member's_sign": {"agree": 3, "disagree": 0}, "on_each_pair's_order": {"agree": 2, "disagree": 1}, "mean_difference": -2.63, "mean_absolute_difference_as_percent_of_the_mean_size": 7.1, "mean_absolute_difference_in_changes_between_members_as_percent_of_their_mean_size": 58.1}, "r²SCAN against r²SCAN+rVV10": {"on_each_member's_sign": {"agree": 2, "disagree": 0}, "on_each_pair's_order": {"agree": 1, "disagree": 0}, "mean_difference": 2.75, "mean_absolute_difference_as_percent_of_the_mean_size": 7.9, "mean_absolute_difference_in_changes_between_members_as_percent_of_their_mean_size": 29.8}, "PBEsol against r²SCAN+rVV10": {"on_each_member's_sign": {"agree": 2, "disagree": 0}, "on_each_pair's_order": {"agree": 1, "disagree": 0}, "mean_difference": 2.65, "mean_absolute_difference_as_percent_of_the_mean_size": 7.6, "mean_absolute_difference_in_changes_between_members_as_percent_of_their_mean_size": 5.3}}}]}